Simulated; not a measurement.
{"formula": "LuNi2O4", "space_group": "Fd-3m", "property": "surface energy and work function", "of": {"face": "(1 1 1)", "terminations": ["half a plane of Ni, with O at 1.01 Å beneath it as cut", "half a plane of Ni, with O at 1.01 Å beneath it as cut"]}, "method": {"name": "r²SCAN on a slab", "program": "dft", "known_error": "In our r²SCAN tests on four faces of Fe and Ni, work functions were 0.25 to 1.0 eV too low, and Fe's mean surface energy matched measurement; other magnets' are untested."}, "notes": ["The slab was started in the crystal's magnetic order, and no other was tried at the face.", "The surface stress is rough: in our test on one face of a metal, it went from 0.8 to 1.9 N/m with the mesh and the thickness.", "The moments are sizes, for each element's outermost atoms, however deep those lie. Each is within a sphere whose radius is about 0.4 of its atom's shortest bond, so a change in that bond at the face changes the value by that alone.", "The cut leaves half of one plane on each side, and a face that ends in a whole plane can have very different values.", "The cut breaks 28.4 Ni–O (2.02 Å) bonds per nm², for the two new faces together.", "The slab's two sides end in the same planes, but their atoms may lie differently, so its energy and stress are their means, and any pair of numbers has one for each.", "The slab's atoms weren't shaken in DFT, so any distortion that orders the orbitals at the face may have been missed. In our tests with a U on six faces whose ions have a choice of orbitals, shaking lowered two surface energies, by 12 and 23%.", "The slab is bare and stoichiometric. A learned potential (PET-OMat) chose its cut and starting positions, from which r²SCAN relaxed it, with its middle held. A reconstruction may have been missed, and no other thickness was tried.", "The remaining notes are on the crystal's structure and ground state.", "Without a U, r²SCAN can turn an insulating oxide or halide with moments into a metal.", "r²SCAN can give a metal moments that are too large, or that the real one lacks, and can choose the wrong order."], "caution": "Some of these results are doubtful; see the notes after them.", "values": {"mean_surface_energy_J_per_m2": 1.45, "work_function_eV": [4.77, 5.06], "mean_tensile_surface_stress_averaged_over_directions_N_per_m": 0.4, "outer_atoms_move_out_from_slab_middle_A": [{"Ni": {"least": -0.62, "greatest": -0.41}}, {"Ni": {"least": -0.5, "greatest": -0.26}}], "moment_within_spheres_of_topmost_atoms_μB": [{"Ni": 1.43}, {"Ni": 1.3}], "their_moment_within_spheres_in_the_crystal_μB": [{"Ni": 1.33}, {"Ni": 1.33}]}, "structure": {"origin_choice": 2, "cell": {"a": 8.557}, "sites": [["Lu", "8a", 0.125, 0.125, 0.125], ["Ni", "16d", 0.5, 0.5, 0.5], ["O", "32e", 0.2652, 0.2652, 0.2652]], "relaxed_in": "r²SCAN", "starting_structure": "a calculated one from the Open Quantum Materials Database", "slab": {"atoms": 84, "thickness_A": 14.8, "surface_cell": {"a": 6.05, "b": 10.48, "gamma": 90.0}}}, "ground_state": {"method": "r²SCAN", "program": "dft", "energy_above_hull_meV_per_atom": 160, "magnetic_order": "ferromagnetic"}, "notes_on_the_results": {"notes": ["Relaxing forms new Lu–O bonds of 2.12 Å.", "It moves O atoms by up to 1.5 Å, so the values are of a face that has rearranged, and may no longer end as it was cut.", "In r²SCAN+U (U = 2.4 eV on Ni) the crystal is a metal. Here it's relaxed and cut without the U, which our slabs keep only for closed shells, or for magnets with a clear gap. The slab's d or f electrons may still have settled in other orbitals than the crystal's, which isn't checked directly.", "Another cut of this face gives 1.57 J/m², as the mean of its two sides."]}, "run_times": {"this_property": ["The learned potential PET-OMat, first guess at the structure, which DFT may not use (14 atoms): 15 s on 4 vCPUs (Intel Xeon).", "The learned potential PET-OMat, screening and relaxations of candidate slabs, 3 runs (at most 96 atoms): from 1.7 min (1 face) to 8.1 min (7 faces) on 16 vCPUs (AMD EPYC), summing to 15 min.", "r²SCAN relaxation in a fixed cell, 4 runs (spin-polarised, cell with vacuum): from 3.1 min (56 atoms, 36 k-points, 6 steps) to 26 min (84 atoms, 24 k-points, 11 steps) on 16 vCPUs, summing to 55 min.", "r²SCAN single point, 7 runs (spin-polarised): from 79 s (28 atoms, 784 k-points) to 21 min (84 atoms, 54 k-points, cell with vacuum) on 16 vCPUs, summing to 47 min.", "Together these used 31 vCPU-hours.", "These runs were for 4 cuts of its faces together."]}}